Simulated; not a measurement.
{"formula": "Na2CdPb", "space_group": "F-43m", "property": "plasma frequency and Fermi velocity", "method": {"name": "r²SCAN", "program": "The DFT code and BoltzTraP2 26.3.1", "known_error": "In our tests on 28 metals, its plasma frequencies missed the measured ones by 13% in the median and were mostly too high, most of all in the magnets Fe and FeSn, at 1.7 and 2.6 times the measured."}, "notes": ["BoltzTraP2 interpolated the bands from 1140 irreducible k-points. The sums over the Fermi surface are at 300 K, without spin–orbit coupling. The plasma frequency is Drude's, unscreened. All electrons are taken to have one mean free path λ, which isn't calculated. Correlations that make electrons heavier are left out.", "The remaining notes are on the crystal's structure and ground state.", "A real form can lie above another if it is made at high pressure or temperature. DFT can also misrank two forms, as r²SCAN puts rutile above anatase, and hcp Co above bcc."], "caution": "The crystal's structure or ground state is in some doubt; see the notes after the results.", "structure": {"cell": {"a": 7.37}, "sites": [["Na", "4a", 0, 0, 0], ["Na", "4c", 0.25, 0.25, 0.25], ["Cd", "4b", 0.5, 0.5, 0.5], ["Pb", "4d", 0.75, 0.75, 0.75]], "relaxed_in": "r²SCAN", "starting_structure": "a measured one from the Crystallography Open Database"}, "values": {"plasma_frequency_eV": 2.52, "rms_fermi_velocity_1e5_m_per_s": 7.96, "resistivity_times_mean_free_path_1e-16_ohm_m2": 64.8}, "ground_state": {"method": "r²SCAN", "program": "dft", "energy_above_hull_meV_per_atom": 7, "magnetic_order": "none"}, "notes_on_the_results": {"notes": ["On their own k-mesh, these sums have 0.096 states per eV and atom at the Fermi level.", "The remaining notes are on the crystal's structure and ground state.", "The crystal lies 7 meV per atom above another structure of this formula, one built by analogy with a form of Na₂CdSn, in space group P6_3/mmc."]}, "run_times": {"this_property": ["r²SCAN single point with band energies, 8 runs (4 atoms, 432 k-points): from 7 s (bands at 35 k-points) to 22 s (bands at 320 k-points) on 4 vCPUs (AMD EPYC), summing to 2.1 min.", "r²SCAN single point with band energies (4 atoms, 432 k-points, bands at 1,140 k-points): 18 s on 16 vCPUs (AMD EPYC).", "BoltzTraP2, band interpolation and Boltzmann transport, 5 runs (4 atoms, 3 bands): from 6 s (195 irreducible k-points) to 19 s (1,140 irreducible k-points) on 4 vCPUs (Intel Xeon), summing to 47 s.", "Together these used 16 vCPU-minutes."]}}